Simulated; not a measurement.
{"formula": "SrBr2·H2O", "space_group": "Pnma", "property": "infrared spectrum", "method": {"name": "r²SCAN, from the harmonic vibrations at Γ and the Born charges", "program": "dft", "known_error": "In our tests of r²SCAN on 200 measured infrared and Raman lines of 41 crystals, half of the frequencies were within 1.6% and nine in ten within 7%, soft ones worst, but no intensity was compared with a measurement."}, "notes": ["By symmetry, the optical modes are 12Ag + 6B1g + 12B2g + 6B3g, seen in Raman spectra alone; 11B1u + 5B2u + 11B3u, seen in infrared spectra alone; and 6Au, seen in neither.", "Only a few kinds of bond are examined in naming a mode's motion, so it may also stretch others.", "The lines are at their harmonic, transverse frequencies. Stability away from Γ wasn't calculated. Intensities are areas, averaged over directions and for a mole of the formula as it's written. A relative one has the largest as 100, and is null where symmetry forbids the line. Brackets give the direction of the field that is absorbed. Only the main shares of the kinetic energy are given.", "Harmonic stretches of bonds to H lie several per cent above the real ones.", "The remaining notes are on the crystal's structure and ground state.", "The gap in r²SCAN is typically 20 to 30% too narrow, by our tests."], "values": {"infrared_active_lines": 27, "strongest_line_cm-1": 552, "its_intensity_km_per_mol": 712, "total_intensity_km_per_mol": 2436, "highest_polar_longitudinal_frequency_cm-1": 3698, "lines": [{"frequency_cm-1": 34, "symmetry": "Ag", "relative_intensity": null, "raman_active": true, "kinetic_energy": "Br 49%, Sr 42%"}, {"frequency_cm-1": 39, "symmetry": "B3u (∥ a)", "relative_intensity": 1, "raman_active": false, "kinetic_energy": "Br 52%, Sr 40%"}, {"frequency_cm-1": 42, "symmetry": "B3g", "relative_intensity": null, "raman_active": true, "kinetic_energy": "Br 51%, Sr 41%"}, {"frequency_cm-1": 46, "symmetry": "B2g", "relative_intensity": null, "raman_active": true, "kinetic_energy": "Sr 51%, Br 36%"}, {"frequency_cm-1": 55, "symmetry": "B1u (∥ c)", "relative_intensity": 0, "raman_active": false, "kinetic_energy": "Sr 58%, Br 36%"}, {"frequency_cm-1": 59, "symmetry": "Au", "relative_intensity": null, "raman_active": false, "kinetic_energy": "Br 60%, Sr 37%"}, {"frequency_cm-1": 60, "symmetry": "Ag", "relative_intensity": null, "raman_active": true, "kinetic_energy": "Sr 52%, Br 41%"}, {"frequency_cm-1": 66, "symmetry": "B1g", "relative_intensity": null, "raman_active": true, "kinetic_energy": "Br 63%, Sr 34%"}, {"frequency_cm-1": 68, "symmetry": "Ag", "relative_intensity": null, "raman_active": true, "kinetic_energy": "Br 83%"}, {"frequency_cm-1": 69, "symmetry": "B1u (∥ c)", "relative_intensity": 0, "raman_active": false, "kinetic_energy": "Br 81%, Sr 16%"}, {"frequency_cm-1": 75, "symmetry": "B2g", "relative_intensity": null, "raman_active": true, "kinetic_energy": "Br 60%, Sr 37%"}, {"frequency_cm-1": 75, "symmetry": "Au", "relative_intensity": null, "raman_active": false, "kinetic_energy": "Br 100%"}, {"frequency_cm-1": 76, "symmetry": "B1g", "relative_intensity": null, "raman_active": true, "kinetic_energy": "Br 70%, Sr 26%"}, {"frequency_cm-1": 83, "symmetry": "B3u (∥ a)", "relative_intensity": 5, "raman_active": false, "kinetic_energy": "Br 74%, Sr 23%"}, {"frequency_cm-1": 83, "symmetry": "B3g", "relative_intensity": null, "raman_active": true, "kinetic_energy": "Br 96%"}, {"frequency_cm-1": 84, "symmetry": "B2u (∥ b)", "relative_intensity": 0, "raman_active": false, "kinetic_energy": "Br 99%"}, {"frequency_cm-1": 88, "symmetry": "B2g", "relative_intensity": null, "raman_active": true, "kinetic_energy": "Br 92%"}, {"frequency_cm-1": 90, "symmetry": "B3u (∥ a)", "relative_intensity": 4, "raman_active": false, "kinetic_energy": "Br 71%, Sr 28%"}, {"frequency_cm-1": 91, "symmetry": "Au", "relative_intensity": null, "raman_active": false, "kinetic_energy": "Sr 49%, Br 38%"}, {"frequency_cm-1": 97, "symmetry": "B1u (∥ c)", "relative_intensity": 0, "raman_active": false, "kinetic_energy": "Br 92%"}, {"frequency_cm-1": 98, "symmetry": "B1g", "relative_intensity": null, "raman_active": true, "kinetic_energy": "Br 65%, Sr 26%"}, {"frequency_cm-1": 102, "symmetry": "B2u (∥ b)", "relative_intensity": 18, "raman_active": false, "kinetic_energy": "Sr 54%, Br 40%"}, {"frequency_cm-1": 103, "symmetry": "Ag", "relative_intensity": null, "raman_active": true, "kinetic_energy": "Br 78%, Sr 21%"}, {"frequency_cm-1": 106, "symmetry": "B3g", "relative_intensity": null, "raman_active": true, "kinetic_energy": "Br 52%, Sr 43%"}, {"frequency_cm-1": 108, "symmetry": "B2g", "relative_intensity": null, "raman_active": true, "kinetic_energy": "Br 87%"}, {"frequency_cm-1": 110, "symmetry": "Ag", "relative_intensity": null, "raman_active": true, "kinetic_energy": "Br 80%, Sr 19%"}, {"frequency_cm-1": 119, "symmetry": "B1u (∥ c)", "relative_intensity": 9, "raman_active": false, "kinetic_energy": "Sr 57%, Br 40%"}, {"frequency_cm-1": 119, "symmetry": "Ag", "relative_intensity": null, "raman_active": true, "kinetic_energy": "Sr 49%, Br 47%"}, {"frequency_cm-1": 120, "symmetry": "B1u (∥ c)", "relative_intensity": 1, "raman_active": false, "kinetic_energy": "Br 78%, Sr 21%"}, {"frequency_cm-1": 122, "symmetry": "B3u (∥ a)", "relative_intensity": 0, "raman_active": false, "kinetic_energy": "Br 52%, Sr 34%"}, {"frequency_cm-1": 123, "symmetry": "B3u (∥ a)", "relative_intensity": 3, "raman_active": false, "kinetic_energy": "Br 84%"}, {"frequency_cm-1": 124, "symmetry": "B2g", "relative_intensity": null, "raman_active": true, "kinetic_energy": "Br 62%, Sr 32%"}, {"frequency_cm-1": 132, "symmetry": "B2g", "relative_intensity": null, "raman_active": true, "kinetic_energy": "Br 55%, Sr 37%"}, {"frequency_cm-1": 163, "symmetry": "B1u (∥ c)", "relative_intensity": 11, "raman_active": false, "kinetic_energy": "O 49%, H 42%", "motion": "shifts H₂O groups"}, {"frequency_cm-1": 171, "symmetry": "Ag", "relative_intensity": null, "raman_active": true, "kinetic_energy": "O 48%, H 37%, Br 15%", "motion": "shifts H₂O groups"}, {"frequency_cm-1": 176, "symmetry": "B3u (∥ a)", "relative_intensity": 0, "raman_active": false, "kinetic_energy": "O 55%, H 23%, Sr 17%", "motion": "shifts H₂O groups"}, {"frequency_cm-1": 183, "symmetry": "B2g", "relative_intensity": null, "raman_active": true, "kinetic_energy": "O 60%, H 23%", "motion": "shifts H₂O groups"}, {"frequency_cm-1": 212, "symmetry": "B2u (∥ b)", "relative_intensity": 1, "raman_active": false, "kinetic_energy": "O 76%", "motion": "shifts H₂O groups"}, {"frequency_cm-1": 213, "symmetry": "Au", "relative_intensity": null, "raman_active": false, "kinetic_energy": "O 74%", "motion": "shifts H₂O groups"}, {"frequency_cm-1": 213, "symmetry": "B3g", "relative_intensity": null, "raman_active": true, "kinetic_energy": "O 77%", "motion": "shifts H₂O groups"}, {"frequency_cm-1": 214, "symmetry": "B1g", "relative_intensity": null, "raman_active": true, "kinetic_energy": "O 75%", "motion": "shifts H₂O groups"}, {"frequency_cm-1": 246, "symmetry": "Ag", "relative_intensity": null, "raman_active": true, "kinetic_energy": "O 79%", "motion": "shifts H₂O groups"}, {"frequency_cm-1": 247, "symmetry": "B1u (∥ c)", "relative_intensity": 0, "raman_active": false, "kinetic_energy": "O 80%", "motion": "shifts H₂O groups"}, {"frequency_cm-1": 250, "symmetry": "B3u (∥ a)", "relative_intensity": 0, "raman_active": false, "kinetic_energy": "O 80%", "motion": "shifts H₂O groups"}, {"frequency_cm-1": 252, "symmetry": "B2g", "relative_intensity": null, "raman_active": true, "kinetic_energy": "O 76%", "motion": "shifts H₂O groups"}, {"frequency_cm-1": 357, "symmetry": "B1u (∥ c)", "relative_intensity": 33, "raman_active": false, "kinetic_energy": "H 63%, O 35%", "motion": "turns H₂O groups"}, {"frequency_cm-1": 363, "symmetry": "Ag", "relative_intensity": null, "raman_active": true, "kinetic_energy": "H 65%, O 34%", "motion": "turns H₂O groups"}, {"frequency_cm-1": 384, "symmetry": "B3u (∥ a)", "relative_intensity": 0, "raman_active": false, "kinetic_energy": "H 68%, O 28%", "motion": "turns H₂O groups"}, {"frequency_cm-1": 404, "symmetry": "B2g", "relative_intensity": null, "raman_active": true, "kinetic_energy": "H 72%, O 24%", "motion": "turns H₂O groups"}, {"frequency_cm-1": 456, "symmetry": "B2u (∥ b)", "relative_intensity": 7, "raman_active": false, "kinetic_energy": "H 99%", "motion": "turns H₂O groups"}, {"frequency_cm-1": 458, "symmetry": "Au", "relative_intensity": null, "raman_active": false, "kinetic_energy": "H 99%", "motion": "turns H₂O groups"}, {"frequency_cm-1": 463, "symmetry": "B3g", "relative_intensity": null, "raman_active": true, "kinetic_energy": "H 99%", "motion": "turns H₂O groups"}, {"frequency_cm-1": 465, "symmetry": "B1g", "relative_intensity": null, "raman_active": true, "kinetic_energy": "H 99%", "motion": "turns H₂O groups"}, {"frequency_cm-1": 552, "symmetry": "B2u (∥ b)", "relative_intensity": 100, "raman_active": false, "kinetic_energy": "H 88%", "motion": "turns H₂O groups"}, {"frequency_cm-1": 552, "symmetry": "Au", "relative_intensity": null, "raman_active": false, "kinetic_energy": "H 88%", "motion": "turns H₂O groups"}, {"frequency_cm-1": 557, "symmetry": "B1g", "relative_intensity": null, "raman_active": true, "kinetic_energy": "H 88%", "motion": "turns H₂O groups"}, {"frequency_cm-1": 557, "symmetry": "B3g", "relative_intensity": null, "raman_active": true, "kinetic_energy": "H 88%", "motion": "turns H₂O groups"}, {"frequency_cm-1": 1600, "symmetry": "Ag", "relative_intensity": null, "raman_active": true, "kinetic_energy": "H 93%", "motion": "bends H₂O groups"}, {"frequency_cm-1": 1603, "symmetry": "B2g", "relative_intensity": null, "raman_active": true, "kinetic_energy": "H 93%", "motion": "bends H₂O groups"}, {"frequency_cm-1": 1605, "symmetry": "B3u (∥ a)", "relative_intensity": 45, "raman_active": false, "kinetic_energy": "H 93%", "motion": "bends H₂O groups"}, {"frequency_cm-1": 1619, "symmetry": "B1u (∥ c)", "relative_intensity": 0, "raman_active": false, "kinetic_energy": "H 93%", "motion": "bends H₂O groups"}, {"frequency_cm-1": 3628, "symmetry": "Ag", "relative_intensity": null, "raman_active": true, "kinetic_energy": "H 96%", "motion": "stretches O–H symmetrically"}, {"frequency_cm-1": 3630, "symmetry": "B1u (∥ c)", "relative_intensity": 0, "raman_active": false, "kinetic_energy": "H 96%", "motion": "stretches O–H symmetrically"}, {"frequency_cm-1": 3630, "symmetry": "B3u (∥ a)", "relative_intensity": 28, "raman_active": false, "kinetic_energy": "H 96%", "motion": "stretches O–H symmetrically"}, {"frequency_cm-1": 3632, "symmetry": "B2g", "relative_intensity": null, "raman_active": true, "kinetic_energy": "H 96%", "motion": "stretches O–H symmetrically"}, {"frequency_cm-1": 3685, "symmetry": "Ag", "relative_intensity": null, "raman_active": true, "kinetic_energy": "H 93%", "motion": "stretches O–H antisymmetrically"}, {"frequency_cm-1": 3685, "symmetry": "B2g", "relative_intensity": null, "raman_active": true, "kinetic_energy": "H 93%", "motion": "stretches O–H antisymmetrically"}, {"frequency_cm-1": 3688, "symmetry": "B1u (∥ c)", "relative_intensity": 69, "raman_active": false, "kinetic_energy": "H 93%", "motion": "stretches O–H antisymmetrically"}, {"frequency_cm-1": 3689, "symmetry": "B3u (∥ a)", "relative_intensity": 2, "raman_active": false, "kinetic_energy": "H 93%", "motion": "stretches O–H antisymmetrically"}]}, "structure": {"cell": {"a": 11.464, "b": 4.31, "c": 9.227}, "sites": [["Sr", "4c", 0.19, 0.25, 0.1141], ["O", "4c", 0.1745, 0.25, 0.6127], ["H", "4c", 0.1188, 0.25, 0.6922], ["H", "4c", 0.126, 0.25, 0.5264], ["Br", "4c", 0.3847, 0.25, 0.848], ["Br", "4c", 0.3985, 0.25, 0.3848]], "relaxed_in": "r²SCAN", "starting_structure": "a calculated one from the Materials Project"}, "ground_state": {"method": "r²SCAN", "program": "dft", "energy_above_hull_meV_per_atom": 0, "magnetic_order": "none"}, "notes_on_the_results": {"notes": ["The Born charges, as means over directions and each element's atoms, are 2.49 for Sr, −1.19 for O, 0.56 for H and −1.21 for Br."]}, "run_times": {"this_property": ["r²SCAN DFPT Γ-point phonons, permittivity and Born charges with their ground state (24 atoms, 24 k-points, further k-points of its own for the field's response): 41 s on 16 vCPUs (AMD EPYC)."]}}